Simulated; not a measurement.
{"material": "amorphous SiO₂/largely crystalline HfO₂ with an oxide layer of 75% Sr and 25% Ga", "family": "dipole layers between amorphous silica and largely crystalline hafnia", "design": {"dopant": "Sr", "codopant": "Ga", "share": 25}, "added_cations_1e14_per_cm2": {"Ga": 1.81, "Sr": 5.44}, "method": "Learned potentials made this structure. NEP89 quenched the two films, and PET-MAD relaxed them, and then, with every mass set to 25 u, melted the middle of the stack at 5000 K, held it at 3200 K for 4.5 ps, cooled it to 1400 K in 9 ps and then to 100 K, and relaxed it. r²SCAN at 500 eV (PAW, Γ point, dipole correction) then relaxed it for up to 12 steps, towards 0.12 eV/Å. Atoms tagged 0 stayed where the potentials put them, and those tagged 2 moved as one body. The undoped stacks' and crystalline oxides' values were calculated beforehand in the DFT code, with the same PAW files. A threshold shift is the vacuum step of a blank, which is the same stack with a layer of HfO₂, less this stack's.", "check_against_measurements": "This method missed its check: for six elements, differences between mean shifts were 0.32 V off, where 0.25 was allowed and predicting no change gives 0.44. That supports a large change's direction, and not its size. The other quantities are unchecked. No measured shift was compared for Ga. Measured with Sr alone, in other stacks: the most negative of five caps of unknown dose (Kirsch et al., Applied Physics Letters, 2008), whose shifts were 0.25 to 0.6 V in size (Sivasubramani et al., VLSI Symposium 2007).", "limits": "There is no silicon channel, gate metal or fixed charge, and the layer was put at the interface by hand. The potentials have no explicit long-range electrostatics. PET-MAD's energies favour large dipoles more than r²SCAN's do, so it probably exaggerates differences between layers. The slab's free faces can set its gap. The melt's height is fixed by an assumed volume for each oxide, which the added thickness mostly repeats.", "note": "This is one small glass. Its step scatters from glass to glass by 0.6 to 1.2 V, depending on the layer, so only the mean of many is a prediction. A state's shares are as the DFT code divides it among the atoms, and another division would give other shares.", "zero_of_the_shifts": "The blank only adds HfO₂ to HfO₂, which should shift nothing, yet its vacuum step lies 0.26 ± 0.05 V from that of the stack with no layer, for an unknown cause. So the zero of these shifts is unsure by about that much, and those from the blank were mostly more negative than the measured ones.", "threshold_shift_of_all_cells_V": {"mean": -0.777, "standard_error": 0.074, "cells": 128, "mean_from_the_stack_with_no_layer": -0.512}, "r2SCAN": {"vacuum_step_hafnia_less_silica_eV": -1.489, "slab_gap_eV": 3.304, "highest_filled_state_shares": {"Si": 0.04, "O": 0.93, "Hf": 0.0, "Sr": 0.03, "Ga": 0.0}, "lowest_empty_state_shares": {"Si": 0.0, "O": 0.4, "Hf": 0.55, "Sr": 0.05, "Ga": 0.0}, "threshold_shift_V": -0.593, "largest_force_left_eV_per_angstrom": 0.097, "dopants": {"Ga": {"effective_coordination_number": 3.98, "oxygen_bond_angstrom": 1.862, "share_of_its_oxygens_on_Si": 0.44, "share_of_its_oxygens_on_Hf": 0.56}, "Sr": {"effective_coordination_number": 4.5, "oxygen_bond_angstrom": 2.526, "share_of_its_oxygens_on_Si": 0.44, "share_of_its_oxygens_on_Hf": 0.68}}, "Si_O_Si_bridges": 43, "oxygens_on_one_Si": 11, "O_O_bonds": 0}, "structure_from_the_learned_potentials": {"cell_angstrom": [10.5, 10.5, 29.0], "elements": "Si Si Si O O Si O Si O O O O O Si O Si O Si O O O Si O O Si O O O O O Si Si Si O Si Si O Si O O O O Si O Si O O O O O Si Si O O O Si Si O O O Si O O Si O O O O O O O O Hf O O O Hf O O O O O O O O O O O Hf Hf O O O O Hf O Hf Hf Hf Hf Hf O O O O Hf O Hf O Hf Hf O O O O Hf O O Hf O Hf Hf Hf O O Hf Hf O Hf Hf O O O O Hf O O O O O O O O O Sr O O Sr O Sr Sr O O O Sr Ga Sr Ga O O O", "tags": "10000010011110101010001000001111110011000001101000111111111011110110100012221221221222211111122111212121121212221121112221122111221221211122122111111111111111111", "positions_angstrom": [[4.05, 6.805, 11.914], [4.351, 6.326, 8.845], [2.448, 8.462, 7.996], [2.838, 4.144, 6.156], [7.627, 9.33, 5.298], [5.653, 1.527, 7.746], [4.96, 1.053, 9.151], [7.677, 0.293, 5.993], [6.146, 0.677, 6.426], [9.82, 5.278, 12.145], [9.479, 7.029, 14.096], [4.059, 0.482, 11.502], [7.154, 5.751, 12.662], [7.079, 5.138, 6.099], [8.055, 8.206, 12.252], [1.261, 4.443, 6.406], [2.72, 2.989, 12.777], [0.442, 7.311, 6.347], [6.648, 1.215, 11.194], [1.574, 8.473, 6.613], [0.241, 3.421, 5.605], [9.214, 2.897, 5.921], [8.373, 3.272, 11.241], [8.537, 1.519, 5.262], [8.112, 7.9, 5.928], [5.745, 7.101, 8.687], [7.882, 7.853, 7.549], [10.353, 6.924, 7.798], [9.535, 4.864, 9.517], [0.9, 1.131, 12.671], [1.365, 7.609, 10.716], [8.174, 1.676, 11.176], [7.078, 7.019, 11.648], [2.66, 7.789, 11.676], [7.291, 6.694, 8.538], [4.309, 4.074, 6.835], [10.036, 9.484, 13.633], [10.042, 0.604, 13.45], [3.362, 9.729, 8.344], [4.557, 2.524, 7.147], [8.149, 4.062, 5.537], [8.451, 0.153, 7.411], [8.473, 1.536, 8.279], [1.437, 8.589, 9.402], [5.108, 1.413, 10.745], [7.405, 5.312, 7.69], [1.164, 6.149, 10.042], [3.285, 7.091, 7.91], [7.002, 2.208, 8.349], [9.685, 7.836, 5.494], [9.552, 8.083, 12.878], [9.68, 4.214, 10.986], [7.703, 6.704, 10.133], [3.995, 7.386, 13.599], [0.535, 3.212, 11.083], [1.139, 2.777, 12.534], [4.2, 3.635, 12.423], [8.95, 1.186, 9.807], [5.309, 3.298, 13.558], [4.376, 4.826, 8.269], [4.026, 6.709, 15.083], [3.914, 6.208, 10.351], [2.763, 5.688, 15.423], [0.255, 5.653, 8.802], [0.984, 4.418, 8.026], [4.65, 2.977, 10.996], [5.543, 7.555, 11.672], [9.368, 2.627, 7.519], [9.958, 1.054, 14.999], [7.318, 6.586, 5.364], [1.026, 5.926, 5.768], [5.529, 4.662, 5.909], [1.797, 10.03, 19.721], [3.865, 6.42, 21.915], [6.352, 1.174, 23.674], [3.865, 9.92, 21.917], [6.932, 2.648, 19.707], [6.395, 6.421, 21.718], [1.148, 6.416, 21.739], [5.966, 4.545, 19.833], [6.352, 4.672, 23.672], [3.553, 1.167, 23.735], [7.84, 0.743, 19.444], [8.792, 8.168, 23.738], [1.107, 4.667, 23.695], [6.352, 8.177, 23.668], [9.122, 2.914, 21.923], [5.211, 8.194, 20.074], [6.225, 9.958, 19.546], [3.978, 8.036, 18.228], [5.64, 9.694, 17.69], [7.838, 4.096, 14.745], [3.863, 2.392, 16.97], [6.394, 9.928, 21.714], [2.404, 6.418, 23.318], [2.559, 8.065, 19.842], [1.506, 6.316, 19.609], [9.562, 4.596, 18.01], [10.24, 1.165, 22.218], [9.332, 9.849, 19.038], [7.645, 9.919, 23.302], [8.961, 9.66, 16.987], [1.149, 9.919, 21.737], [3.236, 9.903, 18.239], [10.272, 4.557, 20.018], [2.404, 2.916, 23.318], [10.409, 5.028, 15.962], [10.237, 4.665, 22.22], [0.485, 3.065, 17.849], [7.645, 6.418, 23.305], [2.404, 9.918, 23.319], [9.121, 9.916, 21.921], [10.426, 8.465, 20.08], [0.963, 8.074, 15.868], [6.397, 2.917, 21.715], [1.312, 2.824, 19.649], [2.569, 1.354, 19.854], [2.262, 0.299, 15.637], [7.645, 2.915, 23.304], [3.552, 8.168, 23.734], [4.983, 4.67, 22.199], [4.04, 0.492, 16.673], [6.76, 6.537, 19.558], [1.149, 2.912, 21.736], [3.868, 2.919, 21.919], [9.487, 5.013, 14.124], [0.386, 9.861, 16.123], [2.46, 4.515, 19.65], [4.982, 8.172, 22.196], [4.984, 1.17, 22.198], [0.667, 10.153, 18.059], [1.108, 8.169, 23.695], [8.791, 4.665, 23.736], [5.55, 6.709, 18.04], [10.238, 8.168, 22.22], [7.92, 3.191, 18.059], [10.454, 0.988, 20.11], [5.411, 1.351, 19.94], [1.108, 1.169, 23.695], [8.794, 1.164, 23.737], [0.27, 6.281, 18.075], [9.122, 6.417, 21.926], [3.551, 4.669, 23.733], [4.115, 8.006, 16.088], [4.291, 4.57, 17.865], [2.737, 6.48, 17.897], [4.062, 5.235, 12.512], [7.435, 1.762, 15.656], [0.339, 3.458, 13.746], [1.682, 2.905, 15.759], [3.872, 9.828, 13.585], [8.105, 5.972, 18.272], [5.445, 5.861, 15.254], [5.377, 0.417, 15.226], [7.13, 7.967, 16.544], [1.302, 6.397, 16.45], [2.313, 0.527, 9.802], [6.276, 4.809, 13.98], [8.779, 1.049, 12.55], [0.092, 7.993, 11.635], [7.704, 8.528, 19.308]]}, "structure_after_r2SCAN": {"cell_angstrom": [10.5, 10.5, 29.0], "elements": "Si Si Si O O Si O Si O O O O O Si O Si O Si O O O Si O O Si O O O O O Si Si Si O Si Si O Si O O O O Si O Si O O O O O Si Si O O O Si Si O O O Si O O Si O O O O O O O O Hf O O O Hf O O O O O O O O O O O Hf Hf O O O O Hf O Hf Hf Hf Hf Hf O O O O Hf O Hf O Hf Hf O O O O Hf O O Hf O Hf Hf Hf O O Hf Hf O Hf Hf O O O O Hf O O O O O O O O O Sr O O Sr O Sr Sr O O O Sr Ga Sr Ga O O O", "tags": "10000010011110101010001000001111110011000001101000111111111011110110100012221221221222211111122111212121121212221121112221122111221221211122122111111111111111111", "positions_angstrom": [[4.128, 6.851, 11.888], [4.351, 6.326, 8.845], [2.448, 8.462, 7.996], [2.838, 4.144, 6.156], [7.627, 9.33, 5.298], [5.653, 1.527, 7.746], [4.987, 1.048, 9.156], [7.677, 0.293, 5.993], [6.146, 0.677, 6.426], [9.902, 5.301, 12.198], [9.505, 7.109, 14.104], [4.112, 0.558, 11.506], [7.134, 5.768, 12.479], [7.079, 5.138, 6.099], [8.079, 8.241, 12.219], [1.261, 4.443, 6.406], [2.868, 3.014, 12.748], [0.442, 7.311, 6.347], [6.708, 1.241, 11.202], [1.574, 8.473, 6.613], [0.241, 3.421, 5.605], [9.214, 2.897, 5.921], [8.44, 3.306, 11.255], [8.537, 1.519, 5.262], [8.112, 7.9, 5.928], [5.745, 7.101, 8.687], [7.882, 7.853, 7.549], [10.353, 6.924, 7.798], [9.566, 4.903, 9.559], [1.018, 1.168, 12.54], [1.418, 7.571, 10.709], [8.232, 1.715, 11.181], [7.101, 7.085, 11.563], [2.69, 7.773, 11.701], [7.291, 6.694, 8.538], [4.309, 4.074, 6.835], [10.131, 9.508, 13.433], [10.191, 0.608, 13.344], [3.362, 9.729, 8.344], [4.557, 2.524, 7.147], [8.149, 4.062, 5.537], [8.451, 0.153, 7.411], [8.473, 1.536, 8.279], [1.466, 8.566, 9.408], [5.173, 1.456, 10.732], [7.405, 5.312, 7.69], [1.249, 6.121, 10.009], [3.285, 7.091, 7.91], [7.002, 2.208, 8.349], [9.685, 7.836, 5.494], [9.584, 8.093, 12.812], [9.747, 4.251, 11.022], [7.772, 6.77, 10.086], [4.225, 7.447, 13.533], [0.623, 3.286, 11.106], [1.277, 2.819, 12.524], [4.336, 3.696, 12.375], [8.977, 1.21, 9.804], [5.444, 3.364, 13.514], [4.376, 4.826, 8.269], [4.379, 6.835, 15.025], [3.93, 6.224, 10.349], [3.086, 5.85, 15.384], [0.277, 5.661, 8.806], [0.984, 4.418, 8.026], [4.776, 3.04, 10.95], [5.582, 7.652, 11.532], [9.368, 2.627, 7.519], [10.231, 1.048, 14.89], [7.318, 6.586, 5.364], [1.026, 5.926, 5.768], [5.529, 4.662, 5.909], [2.424, 10.228, 19.595], [4.574, 6.689, 21.816], [7.062, 1.442, 23.575], [4.574, 10.188, 21.817], [7.561, 2.907, 19.626], [7.104, 6.689, 21.618], [1.857, 6.685, 21.639], [6.592, 4.822, 19.767], [7.061, 4.94, 23.572], [4.262, 1.435, 23.635], [8.465, 1.013, 19.346], [9.501, 8.436, 23.638], [1.816, 4.935, 23.595], [7.061, 8.445, 23.568], [9.831, 3.182, 21.823], [5.854, 8.459, 19.962], [6.847, 10.219, 19.425], [4.6, 8.237, 18.114], [6.251, 9.974, 17.56], [8.071, 4.183, 14.654], [4.632, 2.608, 16.78], [7.103, 10.196, 21.614], [3.113, 6.686, 23.218], [3.215, 8.281, 19.742], [2.219, 6.485, 19.514], [10.207, 4.819, 17.963], [10.949, 1.433, 22.118], [9.945, 10.116, 18.984], [8.354, 10.187, 23.203], [9.54, 9.843, 16.972], [1.858, 10.187, 21.637], [3.788, 10.065, 18.044], [11.006, 4.833, 19.934], [3.113, 3.184, 23.218], [10.78, 5.277, 15.922], [10.946, 4.933, 22.121], [1.22, 3.367, 17.726], [8.354, 6.686, 23.205], [3.113, 10.186, 23.219], [9.83, 10.184, 21.821], [11.102, 8.776, 19.99], [1.425, 8.342, 15.68], [7.106, 3.185, 21.615], [2.003, 3.034, 19.544], [3.24, 1.551, 19.671], [2.749, 0.6, 15.534], [8.354, 3.183, 23.204], [4.261, 8.436, 23.634], [5.692, 4.938, 22.099], [4.578, 0.698, 16.531], [7.402, 6.82, 19.462], [1.858, 3.18, 21.636], [4.577, 3.187, 21.819], [9.752, 5.087, 14.179], [0.901, 10.142, 16.063], [3.191, 4.707, 19.576], [5.691, 8.44, 22.097], [5.694, 1.438, 22.098], [1.249, 10.436, 17.965], [1.817, 8.437, 23.595], [9.5, 4.933, 23.636], [6.235, 6.98, 17.899], [10.947, 8.436, 22.12], [8.601, 3.485, 18.042], [11.126, 1.283, 20.02], [6.051, 1.604, 19.864], [1.818, 1.438, 23.595], [9.504, 1.432, 23.637], [0.924, 6.542, 18.005], [9.831, 6.685, 21.826], [4.26, 4.937, 23.633], [4.564, 8.161, 15.961], [5.0, 4.784, 17.765], [3.424, 6.654, 17.831], [4.128, 5.281, 12.494], [7.741, 1.824, 15.395], [0.569, 3.502, 13.794], [2.387, 3.287, 15.585], [4.159, 9.874, 13.564], [8.778, 6.235, 18.244], [5.712, 5.886, 15.201], [5.79, 0.464, 15.014], [7.859, 8.156, 16.428], [1.728, 6.687, 16.351], [2.347, 0.496, 9.861], [6.482, 4.846, 13.891], [8.865, 1.128, 12.569], [0.102, 7.891, 11.578], [8.337, 8.788, 19.263]]}, "run_times": ["melt and quench of 2 cells with the learned potential PET-MAD, 64 runs (161 atoms): 2,079 to 7,228 s each on 4 vCPUs (AMD EPYC, Intel Xeon).", "r²SCAN relaxation, 128 runs (161 atoms): 100 to 903 s each on 16 vCPUs (AMD EPYC, Intel Xeon).", "HSE06 single point, 4 runs (161 atoms): 386 to 603 s each on 16 vCPUs (AMD EPYC)."]}